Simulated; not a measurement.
{"formula": "Si2Se", "space_group": "Cmcm", "property": "point defect", "of": {"defect": "F on Se's site"}, "method": {"name": "HSE06 supercell at one k-point, with the atoms held where r²SCAN+rVV10 left them after a search in PBEsol, and corrected for its size", "program": "VASP 6.6.1, with our DFT code for the band gap and the permittivities, and pydefect 0.10.1 for the correction", "known_error": "Twenty donors' levels were 0.13 eV from measured ones on average, but the eight deeper than 0.1 eV were 0.3 off and the worst 1.2; those tests had no host whose gap r²SCAN closes."}, "notes": ["Only the nearest neighbours are listed, so longer bonds may be left out."], "caution": "Some of these results are doubtful; see the notes after them.", "values": {"host_band_gap_eV": 0.5, "stable_charges": [0, -1], "transition_levels": [{"charges": "0/-1", "above_valence_band_eV": 0.5, "below_conduction_band_eV": 0.0}]}, "structure": {"cell": {"a": 3.909, "b": 19.45, "c": 3.606}, "sites": [["Si", "4c", 0, 0.0371, 0.25], ["Si", "4c", 0, 0.6048, 0.25], ["Se", "4c", 0, 0.3201, 0.25]], "relaxed_in": "r²SCAN+rVV10", "starting_structure": "a calculated one from the Alexandria database"}, "ground_state": {"method": "r²SCAN+rVV10", "program": "our DFT code", "energy_above_hull_meV_per_atom": 53, "magnetic_order": "none"}, "notes_on_the_results": {"notes": ["Charges from +1 to −1 were calculated, in a supercell of 54 atoms whose images lie 10.8 Å apart. There, at one mean-value k-point, away from Γ, VASP relaxed ten defect structures with PBEsol, and then, with r²SCAN+rVV10, the best at each charge that the defect held. A relaxation stops, often at its first step in the second functional, once it is predicted to gain under 4 meV more in the first or 8 meV in the second, and that gain is counted. One that runs out of steps may have up to 50 meV left. The size correction (after Kumagai and Oba) uses a static permittivity of 7.0 to 10.6 by axis, from our DFT code's perturbation theory with r²SCAN. That functional gives this crystal a direct gap of only 0.07 eV, so the permittivity is a rough one, from a coarse k-mesh that avoids the points of high symmetry.", "VASP then ran HSE06 on three of the defect's structures and on the perfect cell, with the atoms held. Those are the states that were stable in r²SCAN or might become so, and the hybrid hasn't tested any other charge. The valence-band top is the perfect cell's highest level, moved by r²SCAN's step from its k-point to the true top, and the gap of 0.5 eV is HSE06's by our DFT code.", "As the Fermi level rises through the gap, the defect's charge goes from 0 to −1. (0/−1) lies 0.50 eV above the valence-band top and 0.00 eV below the conduction-band bottom. No positive state was found to be stable in the gap (though the crossing (+1/0) lies only 0.33 eV inside the valence band).", "Counting from the valence-band top, the study from r²SCAN+rVV10's energies, in the same gap, has (0/−1) at 0.44 eV.", "At a charge of 0, with one unpaired electron and 64% of the atoms' spin on one Si, it has 1 Si at 1.64 Å, where Se had 2 Si at 2.32 Å (of which 1 Si is now 2.87 Å away), and lies 0.8 Å off the site. At a charge of −1, it has 1 Si at 1.63 Å, where Se had 2 Si at 2.32 Å (of which 1 Si is now 2.94 Å away), and lies 1.0 Å off the site.", "The level (0/−1) lies so near the conduction-band bottom that the charge −1 may not be stable.", "In r²SCAN+rVV10 the crystal's bands meet or nearly do, so its step to the valence-band top is rough.", "The remaining notes are on the crystal's structure and ground state.", "The ground state's bands, in r²SCAN+rVV10, touch or overlap only slightly, and that functional can close a real gap."]}, "run_times": {"this_property": ["Our DFT code, r²SCAN single point, 2 runs (6 atoms): 5 s (80 k-points) and 9 s (640 k-points) on 4 vCPUs (AMD EPYC).", "Our DFT code, r²SCAN single point with band energies (6 atoms, 320 k-points, bands at 288 k-points): 5 s on 16 vCPUs (AMD EPYC).", "Our DFT code, r²SCAN single point with band energies (6 atoms, 320 k-points, bands at 4 k-points): 6 s on 4 vCPUs (AMD EPYC).", "Our DFT code, HSE06 single point with band energies, 2 runs (6 atoms, 100 k-points): 16 s (bands at 1 k-point) and 37 s (bands at 4 k-points) on 16 vCPUs (AMD EPYC).", "Our DFT code, r²SCAN single point with band energies (6 atoms, 160 k-points, bands at 4 k-points): 11 s on 4 vCPUs (Intel Xeon Platinum 8124M).", "Our DFT code, r²SCAN DFPT permittivity and Born charges with their ground state (6 atoms, 60 k-points): 2.5 min on 4 vCPUs (Intel Xeon 6975P-C).", "Our DFT code, r²SCAN DFPT Γ-point phonons with their ground state (6 atoms, 60 k-points): 5.3 min on 4 vCPUs (Intel Xeon Platinum 8488C).", "pydefect, finite-size charge corrections, 11 runs: 2 to 4 s each on 4 vCPUs, summing to 34 s.", "Its runs, timed or not, include those on the perfect crystal, and the semilocal search for the defect's structures."]}}